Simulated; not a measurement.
{"formula": "BaGaF6", "space_group": "R-3m", "property": "electric field gradients and quadrupole couplings", "method": {"name": "r²SCAN", "program": "dft", "known_error": "In our tests on 74 crystals, none a known magnet or with a U, 83 quadrupole couplings lay typically 10% from the measured ones, but small ones can be far off, and in four salts with nearly degenerate d orbitals Fe's Mössbauer splittings were mostly 1.6 to 3 times too large."}, "notes": ["The gradients are for atoms at rest. Vzz is the tensor's principal value of largest size. A coupling is the size of eQVzz/h, for the isotope's tabulated quadrupole moment Q (Stone, IAEA, INDC(NDS)-0833, 2021).", "The gradients are those of the magnetic state, whose order, uneven filling of the orbitals or slight distortion can give a site a gradient or an asymmetry that the structure's symmetry forbids. Where it makes a site's atoms differ, the largest is given. An NQR line leaves out the hyperfine field of that order, which would split it.", "The remaining notes are on the crystal's structure and ground state.", "r²SCAN can give a metal moments that are too large, or that the real one lacks, and can choose the wrong order."], "caution": "Some of these results are doubtful; see the notes after them.", "values": {"sites": {"Ba": {"Vzz_1e21_V_per_m2": 7.25, "asymmetry": 0.0, "isotope": "137Ba", "quadrupole_coupling_size_MHz": 41.4, "highest_NQR_line_MHz": 20.7}, "Ga": {"Vzz_1e21_V_per_m2": -1.73, "asymmetry": 0.0, "Vzz_axis": "along c", "isotope": "69Ga", "quadrupole_coupling_size_MHz": 7.13, "highest_NQR_line_MHz": 3.57}, "F": {"Vzz_1e21_V_per_m2": -7.38, "asymmetry": 0.15}}}, "structure": {"cell": {"a": 7.328, "c": 7.281}, "sites": [["Ba", "3a", 0, 0, 0], ["Ga", "3b", 0, 0, 0.5], ["F", "18h", 0.1175, 0.8825, 0.6585]], "relaxed_in": "r²SCAN", "starting_structure": "a calculated one from the Alexandria database"}, "ground_state": {"method": "r²SCAN", "program": "dft", "energy_above_hull_meV_per_atom": 96, "magnetic_order": "ferromagnetic", "kind_of_order_is_decided_in_this_method": false}, "notes_on_the_results": {"notes": ["By Löwdin's projections, Ga's p orbital along the axis of Vzz holds 0.39 electrons, and the two across it 0.36 each on average. These counts move charge from anions to cations, so they compare only between sites with like neighbours, and to about 0.03 electron. In our tests an imbalance of under 0.2 electron followed the gradient poorly.", "At Ba and F, a coarser mesh of k-points may change the gradient by up to a quarter, or by 0.04 × 10²¹ V/m² where it is small.", "The remaining notes are on the crystal's structure and ground state.", "The magnetic order is undecided, since the lowest states are too close to rank with confidence.", "The crystal's carriers and moments are those of holes in its anions' p bands. A functional without exact exchange spreads such holes too far, and so can a hybrid on the same symmetric structure. A real crystal would probably trap them, on single anions or in bonds between two, and not be a magnetic metal."]}, "run_times": {"this_property": ["r²SCAN single point with electric field gradients, 2 runs (8 atoms, spin-polarised): 32 s (2,000 k-points) and 47 s (3,993 k-points) on 16 vCPUs (AMD EPYC).", "r²SCAN single point (8 atoms, 10×10×10 k-mesh, spin-polarised): 21 s on 16 vCPUs (AMD EPYC).", "Together these used 27 vCPU-minutes."]}}